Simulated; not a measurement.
{"formula": "BaCrO4", "space_group": "Pnma", "property": "relaxed structure and ground state", "method": {"name": "r²SCANh", "program": "dft", "in_general": "The crystal is relaxed with density functional theory in a plane-wave PAW code, using r²SCANh, a hybrid of r²SCAN with a tenth of exact exchange, with spin. DFT starts from a learned potential's guess (PET-MAD or PET-OMat) where that lies near the starting structure, and from the starting structure too where the guess goes far. A few collinear magnetic orders are tried wherever a moment survives, and the relaxation keeps the starting symmetry unless such an order lowers it. All this is at 0 K, for perfectly ordered crystals, without zero-point energy, spin–orbit coupling, a Hubbard U or long-range dispersion forces. Here r²SCAN relaxes each crystal first and searches its magnetic orders. r²SCANh then relaxes it again on a coarser k-mesh, and its energy is corrected to the usual mesh by the change that r²SCAN shows between the two. That leaves an error of about 2 meV per atom in an insulator, and up to 20 in a metal. Where both functionals give a crystal no moments and a gap of over 0.15 eV, and r²SCAN shows that the coarser mesh displaces its structure, that is corrected in the same way."}, "values": {"volume_Å3_per_atom": 15.32, "density_g_per_cm3": 4.58, "formation_energy_eV_per_atom": -2.479, "band_gap_eV": 4.17, "least_direct_gap_eV": 4.2, "magnetic_order": "none"}, "structure": {"cell": {"a": 9.081, "b": 5.528, "c": 7.323}, "sites": [["Ba", "4c", 0.1835, 0.25, 0.1556], ["Cr", "4c", 0.0582, 0.25, 0.6936], ["O", "4c", 0.1821, 0.25, 0.5339], ["O", "4c", 0.3916, 0.25, 0.8858], ["O", "8d", 0.0816, 0.0102, 0.8215]], "relaxed_in": "r²SCANh", "starting_structure": "a calculated one from the Materials Project", "before_relaxation": {"space_group": "Pnma", "cell": {"a": 9.153, "b": 5.537, "c": 7.364}, "sites": [["Ba", "4c", 0.1839, 0.25, 0.1549], ["Cr", "4c", 0.0573, 0.25, 0.6943], ["O", "4c", 0.1804, 0.25, 0.5324], ["O", "4c", 0.3895, 0.25, 0.8832], ["O", "8d", 0.0817, 0.0083, 0.8226]]}}, "notes_on_the_results": {"notes": ["Relaxed BaCrO₄: space group Pnma, 24 atoms in the primitive cell, 15.32 Å³ per atom, 4.58 g/cm³", "Neighbours: Ba has 12 O at 2.73 to 3.31 Å. Cr has 4 O (2 at 1.62 and 2 at 1.64 Å) [CrO₄ tetrahedron]. O1 has 1 Cr at 1.62 Å and 3 Ba (1 at 2.77 and 2 at 3.15 Å). O2 has 1 Cr at 1.62 Å and 3 Ba (1 at 2.73 and 2 at 3.31 Å). O3 has 1 Cr at 1.64 Å and 3 Ba (1 at 2.81, 1 at 2.85 and 1 at 2.93 Å). The shortest Ba–Cr distance is 3.57 Å.", "Formation energy: −2.479 eV per atom, from bcc Ba (space group Im-3m), antiferromagnetic bcc Cr (space group Im-3m) and O₂ molecules.", "Magnetism: no moments. No lower state with moments came from a search in r²SCAN, or from a start with high spins in r²SCANh.", "r²SCAN had relaxed the crystal to 15.40 Å³ per atom.", "Band gap (r²SCANh): 4.17 eV, indirect, from the zone-boundary point k = (0.5, 0, 0.5) to Γ. The least direct gap is 4.20 eV, at Γ. On this structure r²SCAN's gap is 3.32 eV, and its least direct gap is 3.35 eV. Here k is in the reciprocal axes of the conventional cell."]}, "run_times": {"this_calculation": ["r²SCAN single point, 4 runs (24 atoms): from 10 s (12 k-points) to 93 s (24 k-points, spin-polarised) on 4 vCPUs (Intel Xeon), summing to 3.0 min.", "r²SCAN relaxation (24 atoms, 24 k-points, 8 steps): 22 s on 16 vCPUs (AMD EPYC).", "r²SCANh single point, 3 runs (24 atoms, 12 k-points): from 40 s to 77 s (spin-polarised) on 16 vCPUs (AMD EPYC), summing to 3.2 min.", "PBEsol+U single point (24 atoms, 8 k-points, spin-polarised): 22 s on 4 vCPUs (Intel Xeon).", "r²SCANh relaxation (24 atoms, 12 k-points, 6 steps): 2.8 min on 16 vCPUs (AMD EPYC).", "r²SCAN single point with band energies (24 atoms, 24 k-points, bands at 55 k-points): 13 s on 16 vCPUs (Intel Xeon).", "r²SCAN single point with band energies (24 atoms, 24 k-points, bands at 15 k-points): 23 s on 4 vCPUs (Intel Xeon).", "r²SCANh single point with band energies (24 atoms, 18 k-points, bands at 1 k-point): 45 s on 16 vCPUs (AMD EPYC).", "Together these used 2.2 vCPU-hours."]}}